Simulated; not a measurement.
{"formula": "Ti6RuBi2", "space_group": "P-62m", "property": "electric field gradients and quadrupole couplings", "method": {"name": "r²SCAN", "program": "dft", "known_error": "In our tests on 74 crystals, none a known magnet or with a U, 83 quadrupole couplings lay typically 10% from the measured ones, but small ones can be far off, and in four salts with nearly degenerate d orbitals Fe's Mössbauer splittings were mostly 1.6 to 3 times too large."}, "notes": ["The gradients are for atoms at rest. Vzz is the tensor's principal value of largest size. A coupling is the size of eQVzz/h, for the isotope's tabulated quadrupole moment Q (Stone, IAEA, INDC(NDS)-0833, 2021, and for Bi arXiv:2503.19488). A site's number counts its element's sites in the structure's order. The gradients are calculated with harder PAW data than usual, which can change the gradients at elements other than Bi by about a tenth.", "Spin–orbit coupling is left out, which can move the gradients at and beside Bi. In our tests it moved some heavy elements' by next to nothing, and Bi's in Bi₂Se₃ by over half."], "caution": "Some of these results are doubtful; see the notes after them.", "structure": {"cell": {"a": 7.499, "c": 3.47}, "sites": [["Ti", "3f", 0.3836, 0, 0], ["Ti", "3g", 0.7577, 0, 0.5], ["Ru", "1a", 0, 0, 0], ["Bi", "2d", "1/3", "2/3", 0.5]], "relaxed_in": "r²SCAN", "starting_structure": "a calculated one from the Open Quantum Materials Database"}, "values": {"sites": {"Ti1": {"Vzz_1e21_V_per_m2": 3.27, "asymmetry": 0.77, "isotope": "49Ti", "quadrupole_coupling_size_MHz": 19.5, "highest_NQR_line_MHz": 3.92}, "Ti2": {"Vzz_1e21_V_per_m2": -2.41, "asymmetry": 0.28, "isotope": "49Ti", "quadrupole_coupling_size_MHz": 14.4, "highest_NQR_line_MHz": 3.06}, "Ru": {"Vzz_1e21_V_per_m2": 16.7, "asymmetry": 0.01, "isotope": "101Ru", "quadrupole_coupling_size_MHz": 186, "highest_NQR_line_MHz": 55.8}, "Bi": {"Vzz_1e21_V_per_m2": 14.2, "asymmetry": 0.03, "Vzz_axis": "along c", "isotope": "209Bi", "quadrupole_coupling_size_MHz": 144, "highest_NQR_line_MHz": 24.1}}}, "ground_state": {"method": "r²SCAN", "program": "dft", "energy_above_hull_meV_per_atom": 116, "magnetic_order": "antiferromagnetic"}, "notes_on_the_results": {"notes": ["By Löwdin's projections, Bi's p orbital along the axis of Vzz holds 1.23 electrons, and the two across it 1.33 each on average. These counts move charge from anions to cations, so they compare only between sites with like neighbours, and to about 0.03 electron. In our tests an imbalance of under 0.2 electron followed the gradient poorly.", "At Ti1, Ti2 and Ru, a coarser mesh of k-points may change the gradient by up to a quarter, or by 0.04 × 10²¹ V/m² where it is small.", "The gradients are those of the magnetic state, whose order, uneven filling of the orbitals or slight distortion can give a site a gradient or an asymmetry that the structure's symmetry forbids. Where it makes a site's atoms differ, the largest is given. Vzz runs from +3.16 to +3.27 at Ti1. An NQR line leaves out the hyperfine field of that order, which would split it.", "The remaining notes are on the crystal's structure and ground state.", "Only some starts reach its moments, and DFT often gives such a metal moments that the real one lacks, so this one's may not be real."]}, "run_times": {"this_property": ["r²SCAN single point with electric field gradients, 2 runs (18 atoms, spin-polarised, 800 eV cutoff): 3.0 min (256 k-points) and 7.4 min (640 k-points) on 16 vCPUs (AMD EPYC).", "r²SCAN single point (18 atoms, 7×7×7 k-mesh, spin-polarised): 2.1 min on 16 vCPUs (AMD EPYC).", "Together these used 3.3 vCPU-hours."]}}